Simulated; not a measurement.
{"formula": "La2ScHfAs4", "space_group": "P2/m", "property": "plasma frequency and Fermi velocity", "method": {"name": "r²SCAN", "program": "The DFT code and BoltzTraP2 26.3.1", "known_error": "In our tests on 28 metals, its plasma frequencies missed the measured ones by 13% in the median and were mostly too high, most of all in the magnets Fe and FeSn, at 1.7 and 2.6 times the measured."}, "notes": ["BoltzTraP2 interpolated the bands from 793 irreducible k-points. The sums over the Fermi surface are at 300 K, without spin–orbit coupling. The plasma frequency is Drude's, unscreened. All electrons are taken to have one mean free path λ, which isn't calculated. Correlations that make electrons heavier are left out."], "structure": {"cell": {"a": 7.074, "b": 4.085, "c": 7.141, "beta": 109.22}, "sites": [["La", "1a", 0, 0, 0], ["La", "1e", 0.5, 0.5, 0], ["Sc", "1f", 0, 0.5, 0.5], ["Hf", "1g", 0.5, 0, 0.5], ["As", "2m", 0.2425, 0, 0.7185], ["As", "2n", 0.2632, 0.5, 0.2824]], "relaxed_in": "r²SCAN", "starting_structure": "a calculated one from the Alexandria database"}, "values": {"plasma_frequency_eV": 3.68, "rms_fermi_velocity_1e5_m_per_s": 7.23, "resistivity_times_mean_free_path_1e-16_ohm_m2": 26.4, "lowest_plasma_frequency_eV": 3.58, "highest_plasma_frequency_eV": 3.74, "resistivity_times_mean_free_path_along_best_axis_1e-16_ohm_m2": 25.7, "resistivity_times_mean_free_path_along_worst_axis_1e-16_ohm_m2": 27.8}, "ground_state": {"method": "r²SCAN", "program": "dft", "energy_above_hull_meV_per_atom": 27, "magnetic_order": "none"}, "notes_on_the_results": {"notes": ["The plasma frequency is 3.74 eV along b, 3.71 at 2° from the normal to the ab plane and 3.58 at 2° from a, with a root mean square of 3.68. On their own k-mesh, these sums have 0.24 states per eV and atom at the Fermi level.", "The resistivity times λ is 25.7 × 10⁻¹⁶ Ω m² at 7° from the normal to the ab plane, 25.9 along b and 27.8 at 7° from a, with a harmonic mean of 26.4."]}, "run_times": {"this_property": ["r²SCAN single point with band energies, 5 runs (8 atoms, 240 k-points): from 10 s (bands at 113 k-points) to 22 s (bands at 793 k-points) on 16 vCPUs (AMD EPYC), summing to 79 s.", "BoltzTraP2, band interpolation and Boltzmann transport, 3 runs (8 atoms, 4 bands): from 4 s (113 irreducible k-points) to 5 s (793 irreducible k-points) on 4 vCPUs (AMD EPYC), summing to 13 s.", "Together these used 22 vCPU-minutes."]}}